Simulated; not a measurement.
{"formula": "La3AgZn3", "space_group": "Imm2", "property": "plasma frequency and Fermi velocity", "method": {"name": "r²SCAN", "program": "The DFT code and BoltzTraP2 26.3.1", "known_error": "In our tests on 28 metals, its plasma frequencies missed the measured ones by 13% in the median and were mostly too high, most of all in the magnets Fe and FeSn, at 1.7 and 2.6 times the measured."}, "notes": ["BoltzTraP2 interpolated the bands from 1449 irreducible k-points. The sums over the Fermi surface are at 300 K, without spin–orbit coupling. The plasma frequency is Drude's, unscreened. All electrons are taken to have one mean free path λ, which isn't calculated. Correlations that make electrons heavier are left out."], "structure": {"cell": {"a": 3.767, "b": 4.611, "c": 20.488}, "sites": [["La", "2a", 0, 0, 0], ["La", "2a", 0, 0, 0.3828], ["La", "2b", 0, 0.5, 0.1891], ["Ag", "2b", 0, 0.5, 0.7554], ["Zn", "2a", 0, 0, 0.556], ["Zn", "2a", 0, 0, 0.8285], ["Zn", "2b", 0, 0.5, 0.6233]], "relaxed_in": "r²SCAN", "starting_structure": "a calculated one from the Alexandria database"}, "values": {"plasma_frequency_eV": 3.08, "rms_fermi_velocity_1e5_m_per_s": 3.24, "resistivity_times_mean_free_path_1e-16_ohm_m2": 18.0, "lowest_plasma_frequency_eV": 2.45, "highest_plasma_frequency_eV": 3.45, "resistivity_times_mean_free_path_along_best_axis_1e-16_ohm_m2": 13.7, "resistivity_times_mean_free_path_along_worst_axis_1e-16_ohm_m2": 28.3}, "ground_state": {"method": "r²SCAN", "program": "dft", "energy_above_hull_meV_per_atom": 34, "magnetic_order": "none"}, "notes_on_the_results": {"notes": ["The plasma frequency is 3.45 eV along b, 3.26 along a and 2.45 along c, with a root mean square of 3.08. On their own k-mesh, these sums have 0.88 states per eV and atom at the Fermi level.", "The resistivity times λ is 13.7 × 10⁻¹⁶ Ω m² along b, 17.0 along a and 28.3 along c, with a harmonic mean of 18.0."]}, "run_times": {"this_property": ["r²SCAN single point with band energies (7 atoms, 336 k-points, bands at 82 k-points): 53 s on 4 vCPUs (Intel Xeon).", "r²SCAN single point with band energies, 6 runs (7 atoms, 336 k-points): from 14 s (bands at 214 k-points) to 46 s (bands at 320 k-points) on 16 vCPUs, summing to 3.0 min.", "BoltzTraP2, band interpolation and Boltzmann transport, 4 runs (7 atoms, 6 bands): from 4 s (507 irreducible k-points) to 15 s (1,449 irreducible k-points) on 4 vCPUs (Intel Xeon), summing to 30 s.", "Together these used 54 vCPU-minutes."]}}